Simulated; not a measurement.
{"material": "amorphous Al₈₃Hf₁₇ oxynitride with 43% N", "nominal_atomic_percent": {"Al": 36.02, "Hf": 7.38, "N": 24.34, "O": 32.27}, "how_its_cells_were_made": "The learned potential PET-MAD-S 1.6 cooled 6 melts of about 100 atoms (starting temperature 3500 to 4100 K) at 76 to 90 K/ps, with its pressure corrected to DFT's, to 45% of their starting temperature, and then to 300 K in a few ps. VASP, in r²SCAN+rVV10 without spin, then relaxed each glass's atoms and volume at 0 K. Springs kept the hot anions from pairing. So fast a quench leaves more disorder than a real glass has, and the composition may really crystallise or unmix.", "cell": "Number 6 of 6. One cell's values scatter about the glass's.", "atoms_in_the_cell": {"Al": 37, "Hf": 8, "N": 25, "O": 34}, "structure": {"method": "A learned potential's quench, last relaxed in r²SCAN+rVV10 by our DFT code.", "cubic_cell_side_angstrom": 10.493, "positions_angstrom": {"Al": [[0.24, 2.29, 8.34], [2.84, 5.07, 4.65], [5.4, 3.36, 5.34], [8.79, 1.01, 0.19], [5.31, 2.41, 8.11], [3.43, 10.29, 7.37], [1.17, 10.24, 9.64], [6.6, 2.62, 0.41], [9.72, 7.99, 8.9], [4.78, 8.69, 4.86], [7.88, 3.83, 4.05], [3.22, 1.75, 9.7], [6.11, 1.63, 2.59], [5.89, 9.82, 7.84], [1.08, 10.13, 6.59], [4.14, 7.15, 7.1], [1.35, 4.05, 0.17], [4.81, 7.75, 10.31], [7.53, 6.68, 0.41], [10.44, 5.04, 7.37], [6.86, 0.45, 5.1], [3.76, 3.63, 1.75], [2.43, 6.47, 1.85], [7.99, 3.33, 7.08], [2.54, 2.74, 6.84], [1.05, 3.22, 3.01], [6.79, 9.7, 0.19], [9.19, 1.28, 3.15], [6.41, 6.22, 5.56], [5.45, 5.66, 3.13], [9.01, 3.87, 1.69], [8.73, 0.33, 7.87], [1.23, 7.19, 6.44], [7.55, 6.41, 7.74], [10.3, 2.36, 5.66], [1.67, 8.7, 3.89], [8.94, 4.22, 9.56]], "Hf": [[1.84, 7.38, 9.52], [4.72, 5.09, 8.97], [10.2, 6.28, 3.92], [7.08, 8.21, 2.82], [8.85, 8.88, 5.62], [3.55, 1.53, 4.3], [10.08, 8.84, 1.78], [3.4, 9.78, 1.76]], "N": [[3.14, 3.44, 0.04], [3.56, 3.41, 5.27], [5.69, 1.73, 4.48], [6.78, 0.89, 0.97], [0.75, 3.41, 6.79], [3.68, 5.32, 2.73], [4.63, 0.8, 8.44], [1.08, 7.3, 2.78], [7.96, 2.59, 2.74], [7.83, 7.22, 6.1], [7.3, 10.36, 6.76], [0.31, 8.68, 10.31], [6.33, 4.69, 4.5], [2.88, 6.53, 5.87], [5.7, 5.95, 7.28], [0.26, 3.47, 1.47], [3.73, 6.9, 8.9], [0.52, 6.69, 8.17], [4.62, 8.95, 6.68], [2.58, 0.81, 5.99], [8.99, 8.05, 3.58], [8.03, 8.45, 1.03], [0.68, 8.73, 5.45], [1.95, 9.44, 8.14], [8.56, 4.85, 7.88]], "O": [[8.69, 3.15, 5.48], [5.5, 3.21, 1.75], [10.48, 6.02, 5.84], [1.44, 9.87, 2.54], [2.69, 2.61, 2.8], [0.19, 3.92, 9.27], [9.55, 9.17, 7.62], [10.37, 0.98, 9.6], [6.72, 6.35, 2.15], [5.36, 8.87, 1.29], [8.17, 7.19, 9.2], [2.62, 0.3, 0.13], [5.84, 8.89, 9.35], [6.21, 9.53, 4.2], [8.5, 0.25, 4.4], [8.82, 2.18, 8.08], [6.32, 2.95, 6.81], [8.02, 10.44, 9.47], [3.43, 9.04, 3.82], [3.19, 7.83, 0.84], [8.39, 2.83, 0.09], [8.96, 4.95, 3.2], [1.98, 1.83, 8.45], [1.68, 5.81, 0.37], [1.23, 4.7, 3.96], [6.01, 3.37, 9.44], [5.46, 7.12, 4.3], [5.85, 6.24, 10.3], [10.27, 0.86, 6.67], [3.9, 3.49, 7.88], [8.57, 5.22, 0.48], [9.55, 0.34, 1.69], [4.42, 0.77, 2.48], [0.16, 1.99, 3.97]]}}, "density": {"method": "The volume that VASP's r²SCAN+rVV10 gave after the learned potential's quench.", "known_error": "It was 4% from the measured density (root mean square) in 45 oxide glasses and dense films.", "g_per_cm3": 4.77}, "thermal_conductivity": {"method": "Calculated by the harmonic theory of Allen and Feldman, in r²SCAN+rVV10 without spin, by our plane-wave PAW DFT code. That relaxed the cell's atoms again at its volume, to 0.003 eV/Å, and found its force constants by perturbation theory, at 500 eV and Γ. They were interpolated to 4×4×4 wavevectors, with the long-ranged forces of the Born charges. A mode's diffusivity sums its couplings to the others by the heat flux, and we gave that sum's delta function a Gaussian's standard deviation of 1.4 meV, which is four spacings of the lower half of the modes. The modes have Bose–Einstein statistics, and the structure is frozen at every temperature. Anharmonicity, the long free paths of sound waves, any electrons' heat and a film's interfaces are left out.", "known_error": "It usually reads low, and it failed its check on films. For about 55 bulk oxide glasses at room temperature, it gave a median 0.8 of the measured value, and 0.65 to 1.1 for eight in ten. About a quarter of those were measured as diffusivities, which we multiplied by our own heat capacities. For 19 oxide and nitride films the median was 0.8 too, but that range was 0.5 to 1.6, and it predicted the changes between one laboratory's films no better than assuming none. In–Zn and In–Ga–Zn oxides read 0.45 to 0.75, and no oxide of Hf or Zr could be checked. Other temperatures are nearly unchecked, and the cold values can be much lower still, as Si₃N₄'s was at 100 K.", "at_300_k_w_per_m_k": 1.18, "along_x_y_and_z_at_300_k_w_per_m_k": [1.22, 1.05, 1.27], "by_temperature_w_per_m_k": {"100 K": 0.422, "150 K": 0.688, "200 K": 0.901, "250 K": 1.06, "300 K": 1.18, "400 K": 1.33, "500 K": 1.42, "600 K": 1.48}}, "dielectric_response": {"method": "Perturbation theory in r²SCAN+rVV10 by our DFT code, on a shifted 2×2×2 mesh, with the ions' part from the harmonic modes at Γ. One soft mode can dominate that part in a cell.", "known_error": "These weren't themselves checked against measurements. In 356 oxide cells both constants were a median 2% above those of a method in VASP, whose static constant erred by about 25% against measured oxides. That one was 1.6 to 1.8 times too high for five of nine films with much La or Zr, and only 0.4 to 0.6 of the four highest measured constants, those of Nb₂O₅, SrTa₂O₆, LaLuO₃ and a bismuth borate.", "electronic_dielectric_constant": 4.01, "static_dielectric_constant": 12.9, "mean_born_charges_e": {"Al": 2.75, "Hf": 4.55, "N": -2.56, "O": -2.19}}, "run_times": ["r²SCAN+rVV10 relaxation, perturbation theory with a field and Allen–Feldman sums in our DFT code (104 atoms): 540 s on 16 vCPUs (AMD EPYC)."]}